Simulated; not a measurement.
{"formula": "N", "space_group": "P4_2/mnm", "property": "relaxed structure and formation energy", "method": {"name": "r²SCAN+rVV10", "program": "dft", "known_error": "On crystals of molecules or chains in our tests, it missed measured formation enthalpies by 0.07 eV per atom and volumes by 3% on average."}, "notes": ["A learned potential took the relaxation's first steps, and DFT finished it. No distortion of lower symmetry was looked for, except any that an order of spins or orbitals brings, so the crystal may be unstable against one.", "The hull is built from a list of measured and predicted phases of these elements, in the same method. Most of those were relaxed by a learned potential and then loosely by DFT, which in a few left the potential's cell as it was.", "In a crystal of molecules, the gap in r²SCAN+rVV10 was typically 35 to 45% narrower than by G₀W₀ in our tests."], "values": {"formation_energy_eV_per_atom": -0.047, "energy_above_hull_meV_per_atom": 0, "cohesive_energy_eV_per_atom": 4.84, "band_gap_eV": 7.47, "gap_is_direct": false, "least_direct_gap_eV": 7.71, "density_g_per_cm3": 1.15, "volume_Å3_per_atom": 20.15, "magnetic_order": "none", "dimensions_of_bonding": 0, "is_polar": false, "nearest_neighbours_Å": {"N–N": 1.09}, "neighbours": {"N": "1 N at 1.09 Å"}}, "measured": ["Measured on N (solid, P63/mmc): cohesive energy 4.931 eV per atom (heat of atomization of the solid at its melting point).", "Measured on N2 (solid, P63/mmc): cohesive energy 4.9 eV per atom (heat of atomization at melting point).", "Measured on N2 (solid, P63/mmc): cohesive energy 4.94 eV per atom (at melting point, not 0 K).", "Measured on N2 (solid, Pa-3): density 1.03 g/cm³ (corrected to 0 K).", "Measured on N2 (solid): density 1.026 g/cm³ (solid nitrogen, cryogenic).", "Measured on N2 (solid, Pa-3): density 1.026 g/cm³ (solid at low temperature).", "Measured on N2 (Pa-3): optical gap 8.5 eV (film, 6 K, VUV absorption)."], "structure": {"cell": {"a": 3.963, "c": 5.131}, "sites": [["N", "4f", 0.0975, 0.0975, 0]], "relaxed_in": "r²SCAN+rVV10", "before_relaxation": {"source": "a calculated one from the Materials Project", "space_group": "P4_2/mnm", "cell": {"a": 4.084, "c": 5.346}, "sites": [["N", "4f", 0.0957, 0.0957, 0]]}}, "notes_on_the_results": {"notes": ["The strongest bonds, judged by their lengths, form separate N₂ groups, and the shortest contact between those is N–N at 3.28 Å.", "The formation energy is relative to N₂ molecules.", "Another structure of this formula, one from the Materials Project in space group Pa-3, is level with the crystal, and its volume is about 2% larger.", "No moments survive from a start with parallel spins.", "The band gap is indirect, from A to Γ. The least direct gap lies at Γ."]}, "run_times": {"relaxation_and_ground_state": ["r²SCAN+rVV10 single point (4 atoms, 96 k-points, spin-polarised): 5 s on 4 vCPUs (Intel Xeon).", "r²SCAN+rVV10 relaxation, 3 runs (4 atoms): from 5 s (96 k-points, 2 steps) to 23 s (96 k-points, 14 steps) on 4 vCPUs (Intel Xeon), summing to 33 s.", "r²SCAN+rVV10 single point with band energies, 2 runs (4 atoms, 96 k-points): 3 s (bands at 88 k-points) and 3 s (bands at 12 k-points) on 4 vCPUs (Intel Xeon).", "Together these used 2.9 vCPU-minutes."]}}